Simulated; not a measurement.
{"series": "Hf through sheets with a six-atom hole (one ring)", "what_changes": "the sheet", "about": "These values are gathered from the members' own records, and the series may have further members that aren't given here. A pair of members is compared in the methods that have both. The methods disagree on it if two put it in opposite orders, each by more than any stated margin, and it's otherwise too close to tell if one is within that margin. Signs are counted likewise. A percentage is null where the mean size is within the margin. Agreement between methods doesn't show that they're right.", "quantities": [{"quantity": "the barrier for one neutral atom to pass through, from where it lands on the upper face (0 where it falls into the opening; a low one can hide a deep trap, as it leaves out the energy to get away), in eV", "methods_and_checks": ["Plane-wave PAW DFT in our DFT code, on a neutral, free-standing sheet. r²SCAN+rVV10 (in TaS₂ and NbS₂, rev-vdW-DF2) relaxed the minima and paths, which the learned potential PET-MAD-S 1.6 proposed, and the other functionals are single points at its structures. The barriers are unchecked, as we found no measured one for a metal's passage through a known opening. Against related measurements, mostly on supported sheets or bulk crystals, r²SCAN+rVV10 missed two of our marks. Taking a top under the free atom's energy plus 0.3 eV as passable, it gave 4 of 5 reported outcomes (3 of them inferred with DFT's help), but not the only one that was blocked, Au at bilayer silica. For K on graphene it gave a binding 46% (0.46 eV) stronger, and a height just over 7% lower, than those on graphite, against marks of 25% and 7%. It met our marks on 6 bond lengths in graphene's holes (1.2% off on average; 4 are EXAFS fits of N-doped carbon powders) and on adatoms' sites and magnetism (5 of 6 right, but not Co's site). The search can miss a lower path or minimum. A second one, with other random starts and twice the effort, moved 5 of 58 random cases' barriers by over 0.1 eV: one down by 0.4 eV (53%), and four up by 8 to 14%. Another learned potential led DFT to a barrier over 0.1 eV lower in 2 of 27 (by 4 to 5%), and to such a deeper minimum in 1 of 28 (by 7% of its binding). Cells about twice as large moved 10 barriers by 0.05 eV on average (1.5% of their mean, but 45% of the smallest), and their binding energies by up to 7%, though the cases that depend most on the k-mesh weren't among them. In 4 cases VASP, on the same structures, differed by up to 0.02 eV in the barrier (at most 8%) and up to 0.13 eV in the binding energy (29% of that one)."], "members": [{"member": "graphene", "note": "From above the atom relaxes as far as it does from below, so no barrier was found on the way in. What holds it back is the depth of its minimum. In r²SCAN+rVV10 the opening holds the atom 8.6 eV more tightly than the perfect sheet does, so getting away costs more than passing.", "r²SCAN+rVV10": 0.0}, {"member": "monolayer h-BN", "note": "From above the atom relaxes as far as it does from below, so no barrier was found on the way in. What holds it back is the depth of its minimum. In r²SCAN+rVV10 the opening holds the atom 7.6 eV more tightly than the perfect sheet does, so getting away costs more than passing.", "r²SCAN+rVV10": 0.0}]}, {"quantity": "the atom's binding energy in the deepest minimum that was found at the opening with the sheet's atoms in their places, from the free atom (positive where it binds), in eV", "methods_and_checks": ["Plane-wave PAW DFT in our DFT code, on a neutral, free-standing sheet. r²SCAN+rVV10 (in TaS₂ and NbS₂, rev-vdW-DF2) relaxed the minima and paths, which the learned potential PET-MAD-S 1.6 proposed, and the other functionals are single points at its structures. The barriers are unchecked, as we found no measured one for a metal's passage through a known opening. Against related measurements, mostly on supported sheets or bulk crystals, r²SCAN+rVV10 missed two of our marks. Taking a top under the free atom's energy plus 0.3 eV as passable, it gave 4 of 5 reported outcomes (3 of them inferred with DFT's help), but not the only one that was blocked, Au at bilayer silica. For K on graphene it gave a binding 46% (0.46 eV) stronger, and a height just over 7% lower, than those on graphite, against marks of 25% and 7%. It met our marks on 6 bond lengths in graphene's holes (1.2% off on average; 4 are EXAFS fits of N-doped carbon powders) and on adatoms' sites and magnetism (5 of 6 right, but not Co's site). The search can miss a lower path or minimum. A second one, with other random starts and twice the effort, moved 5 of 58 random cases' barriers by over 0.1 eV: one down by 0.4 eV (53%), and four up by 8 to 14%. Another learned potential led DFT to a barrier over 0.1 eV lower in 2 of 27 (by 4 to 5%), and to such a deeper minimum in 1 of 28 (by 7% of its binding). Cells about twice as large moved 10 barriers by 0.05 eV on average (1.5% of their mean, but 45% of the smallest), and their binding energies by up to 7%, though the cases that depend most on the k-mesh weren't among them. In 4 cases VASP, on the same structures, differed by up to 0.02 eV in the barrier (at most 8%) and up to 0.13 eV in the binding energy (29% of that one)."], "members": [{"member": "graphene", "r²SCAN+rVV10": 10.25, "HSE06+rVV10": 10.58, "rev-vdW-DF2": 11.04, "RPBE": 10.4}, {"member": "monolayer h-BN", "r²SCAN+rVV10": 8.46, "HSE06+rVV10": 8.34, "rev-vdW-DF2": 8.16, "RPBE": 7.63}], "agreement": {"margin": 0.1, "all methods": {"on_each_member's_sign": {"agree": 2, "disagree": 0}, "on_each_pair's_order": {"agree": 1, "disagree": 0}}, "HSE06+rVV10 against r²SCAN+rVV10": {"on_each_member's_sign": {"agree": 2, "disagree": 0}, "on_each_pair's_order": {"agree": 1, "disagree": 0}, "mean_difference": 0.105, "mean_absolute_difference_as_percent_of_the_mean_size": 2.4, "mean_absolute_difference_in_changes_between_members_as_percent_of_their_mean_size": 25.1}, "rev-vdW-DF2 against r²SCAN+rVV10": {"on_each_member's_sign": {"agree": 2, "disagree": 0}, "on_each_pair's_order": {"agree": 1, "disagree": 0}, "mean_difference": 0.245, "mean_absolute_difference_as_percent_of_the_mean_size": 5.8, "mean_absolute_difference_in_changes_between_members_as_percent_of_their_mean_size": 60.9}, "RPBE against r²SCAN+rVV10": {"on_each_member's_sign": {"agree": 2, "disagree": 0}, "on_each_pair's_order": {"agree": 1, "disagree": 0}, "mean_difference": -0.34, "mean_absolute_difference_as_percent_of_the_mean_size": 5.2, "mean_absolute_difference_in_changes_between_members_as_percent_of_their_mean_size": 54.7}}}]}